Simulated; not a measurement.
{"formula": "Nb7Mo5", "space_group": "Cmmm", "property": "optical response and colour of a metal", "method": {"name": "r²SCAN", "program": "dft", "known_error": "In our tests on 21 metals, its reflectance near 633 nm missed the measured one by 4 percentage points in the median, but by 19 to 28 in copper, TiN and AuAl₂, and in an earlier test by 38 in VN."}, "notes": ["The spectrum is that of independent particles, without local fields or spin–orbit coupling. The free electrons' damping isn't calculated, but taken as 0.1 eV. The transitions between bands are smeared by 0.1 eV, and their lifetimes, which would smooth peaks and dips, are left out.", "A reflectance is a flat surface's at normal incidence, and the colour is that of its mirror reflection in daylight. They and ε are means over polarisations. The film is free-standing and has that mean ε, and the sunlight is AM1.5G. The sphere is far smaller than the wavelength, and a value for a range is a mean over photon energy.", "The lowest plasmon is taken as the first energy at which ε₁ rises through zero with an ε₂ under 2, or under 5 if that zero is sharp. The strongest peak of energy loss can lie far higher. Over 8 eV ε₁ often grazes zero, so the plasmon can be many eV wide, and another zero could have counted. Its energy hasn't been tested against measurement."], "structure": {"cell": {"a": 6.481, "b": 19.431, "c": 3.22}, "sites": [["Nb", "2a", 0, 0, 0], ["Nb", "4i", 0, 0.1703, 0], ["Nb", "8q", 0.2425, 0.4161, 0.5], ["Mo", "2b", 0.5, 0, 0], ["Mo", "4f", 0.25, 0.25, 0.5], ["Mo", "4i", 0, 0.3312, 0]], "relaxed_in": "r²SCAN", "starting_structure": "a calculated one from the Alexandria database"}, "values": {"unscreened_plasma_energy_of_free_electrons_eV": 7.42, "least_unscreened_plasma_energy_over_polarisations_eV": 6.6, "polarisation_of_plasmon_and_onset": "along c", "lowest_plasmon_eV": 11.01, "interband_onset_eV": null, "reflectance_percent": {"450 nm": 60, "550 nm": 60, "633 nm": 60, "650 nm": 61}, "permittivity_at_633_nm": {"ε1": -3.2, "ε2": 26}, "interband_ε2": {"0.5 eV": 63, "0.75 eV": 40, "1 eV": 30, "1.25 eV": 26, "1.5 eV": 27, "2 eV": 26, "3 eV": 19, "5 eV": 20}, "plasmonic_quality_−ε1/ε2_at_633_nm": 0.12, "colour_CIELAB": {"L*": 82, "a*": 0, "b*": 0, "C*": 0}, "sunlight_absorbed_by_an_opaque_piece_percent": 32, "daylight_through_a_10_nm_film_percent": 15, "width_of_hyperbolic_range_eV": 0.0, "absorption_of_a_small_sphere_in_water_um2_per_um3": {"400 to 700 nm": 11, "700 to 1350 nm": 3.9}, "mean_interband_ε2_from_800_to_2500_nm": 34}, "ground_state": {"method": "r²SCAN", "program": "dft", "energy_above_hull_meV_per_atom": 39, "magnetic_order": "none"}, "notes_on_the_results": {"notes": ["The free electrons' plasma energy is 7.42 eV (7.6 along a, 6.6 along b and 8.0 along c). The plasmon is given for light polarised along c, where the crystal conducts best. With the transitions between bands, the lowest plasmon lies at 11.01 eV, where that polarisation's ε₁ rises through zero and ε₂, with the free electrons' part, is 0.74.", "Up to 8 eV, the mean ε₂ of the transitions between bands has a local peak of 24 at 4.8 eV. For light polarised along c, the ε₂ of the transitions between bands is already over 1 at 0.3 eV, the lowest energy that is looked at, so no onset is given. A clear window, in which it stays under 1 just above the plasmon, is looked for only where the plasmon lies under 5 eV.", "The absorption of a small sphere of it in water has no strong, clear peak between 0.5 and 5 eV, but rises to 23 μm² per μm³ by 5 eV. The sphere's plasmon needs ε₁ near −3.5 and a small ε₂.", "From 3.61 eV to 4.12 eV, ε₁ is negative for one polarisation and positive for another. But to count as hyperbolic it has to be larger in size than ε₂ in both, and no such range is 0.05 eV wide. Within that stretch it comes nearest at 3.88 eV, where ε is 0.57 + 19i along a, 0.44 + 19i along b and −0.95 + 19i along c."]}, "run_times": {"this_property": ["r²SCAN single point with independent-particle optics (12 atoms, 336 k-points, 168-point k-mesh for the optics, 205 bands, k·p interpolation between the k-points): 9.4 min on 4 vCPUs (Intel Xeon Platinum 8259CL)."]}}